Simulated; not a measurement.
{"defect": "a vacancy of O", "passivant": "Cl", "place": "0.7 Å into the amorphous SiO₂ from interface 1, the Ga face, (0001), of GaN under SiO₂", "stack": "SiO₂ on the polar faces of GaN", "series": ["the passivants of one O vacancy (at O153, a vacancy of O) in a stack of SiO₂ on the polar faces of GaN, by the passivant"], "model": "The clean cell has 266 atoms and is 11.5 × 11.5 Å in the plane. It repeats 12 Å of GaN and 13 Å of amorphous SiO₂, with no vacuum. In the plane the GaN has r²SCAN's lattice constant (a = 3.184 Å). The film is one small, fully bonded network of about 2.3 g/cm³, which stands in for the glass. Interface 1 has 12 Ga–O bonds to the film. Interface 2 has seven N–Si and four N–Ga bonds to the film, with four Ga atoms in the film beside it. Both faces' bonding was chosen by counting electrons, to fill every bond and to offset the crystal's polarisation. The cell has one threefold Ga atom and three threefold O atoms. The cell is one of 48 networks that were annealed by switching bonds under a model of springs, with six H atoms on chosen sorts of site. The learned potential PET-MAD relaxed the lowest, and r²SCAN chose among eight for a low energy, a clean gap, a small field in the channel and a usual density. The cell was aged until 47 anneals and pushes with PET-MAD proposed nothing that r²SCAN put 0.01 eV lower. r²SCAN then relaxed its atoms and its period. A real interface has many local structures, and this is only one.", "method": "Plane-wave PAW DFT in our DFT code, with waves that fade out about a cutoff of 510 eV and end at 561, the one k-point (¼, ¼, ¼) and 0.01 eV of Gaussian smearing. The meta-GGA r²SCAN and the screened hybrid HSE06 each relaxed all the atoms, at a fixed lattice. The learned potential PET-MAD, which knows no charge, relaxed 58 starts of the bare defect and 44 with the passivant, and proposed their forms. Rough neutral single points, and then the relaxed states' orbitals, suggested which charges could be stable with the Fermi level between about -1.0 and 4.8 eV on HSE06's scale below. No charge past ±4 was tried, nor past ±2 in a cell that differs from the clean one only by an O atom or an added H. r²SCAN relaxed the likeliest forms, and any that were built by rule, with the charge +2, +1, 0, −1 or −2 when bare and +1, 0, −1 or −3 with the passivant. In each charge that the bare defect or the passivated one held, it also relaxed any new form among the lowest two that another learned potential found from those forms and 32 or more distortions. For the bare and the passivated defect that search had two rounds, whose starts and forms are counted together, repeats included. The second had more and other distortions, and handed up to twice as many forms to r²SCAN. HSE06 relaxed the lowest of them, and further starts. Each charge's lowest state was then solved again with a free spin and a search for lower electronic states. A charge counts only if it stays at the defect, and its periodic images are removed by this study's own solution of Komsa and Pasquarello's model for layered dielectrics. The single points are only of the charges that HSE06 holds. So small a cell can't show a shallow level. A layer's band edges are calculated apart, in the same functional on a k-mesh, and lined up by the potential at its inner atoms. They are the bulk material's, and lack a thin layer's confinement, though a monolayer's are those of the lone sheet. A crystal's have r²SCAN's shift from spin–orbit coupling, which nothing else has, and a glass's lie in the tails of its bands. No energy has vibrations or temperature.", "known_errors": "Against 10 measured activation energies of H₂'s reaction with dangling bonds and of the H's loss, with zero-point terms, HSE06 was 0.35 eV off on average (16% of their size). That missed our marks, but beat predicting no change between like cases. The others' mean misses were: HISS 0.36 eV (17%), r²SCAN 0.39 eV (18%). At the Si and Ge of a channel, its barriers counted from H₂ in the gas were on average 0.33 eV too low (21%), and its energies to free an H atom 0.48 eV too high (18%). Some of the measured barriers count from H₂ dissolved in the oxide, which could move that first error by 0.1 eV (6%) either way. Those are all in Si, SiGe, SiC or SiO₂, and no other material's, passivant's or step's energy was checked. r²SCAN's anharmonic X–H stretches were on average 2.6% from 12 measured ones, some of them on free surfaces. That failed our check, as it did no better between like cases than predicting no change. Against 10 measured levels of dangling bonds at Si and SiC under SiO₂, HSE06 was 0.58 eV off on average (28% of the gap). That failed our check, as it did no better between like cases than predicting no change. On Si its +1/0 levels were on average 0.31 eV too low (28%), and its 0/−1 levels 0.13 eV too high (12%). On SiC those of a C adatom over a second-layer C, which may not be the measured centre, were 2.01 eV too high (62%). On the hollow site, which was tried afterwards, its +1/0 level was 0.43 eV too low (13%), and its 0/−1 level 0.92 eV too high (28%). Against 46 measured levels of main-group defects in bulk crystals, placed in the middle of such stacks' channels, HSE06 gave a value for 43, and was 0.13 eV off on average (7% of the gap). That missed our marks, but beat predicting no change between like cases. Against 24 measured levels of transition metals placed likewise, HSE06 was 0.18 eV off on average (13% of the gap). That passed our check. Against 9 measured levels in insulators, which are less surely assigned, HSE06 gave a value for 7, and was 0.54 eV off on average (8% of the insulator's calculated gap), mostly too low. That missed our marks, but beat predicting no change between like cases. Against 36 measured valence offsets at insulators, HSE06 was 0.73 eV off on average (36% of their size), mostly too low. That missed our marks, but beat predicting no change between like cases. HSE06's isotropic hyperfine couplings were a median of 22% from 9 measured ones. That missed our marks, but beat predicting no change between like cases. This stack's HSE06 barrier for holes from GaN into amorphous SiO₂, at its (0001) face, is 1.16 eV (53%) under the median of 4 laboratories' measurements, which span 1.4 eV. This stack's HSE06 barrier for holes from GaN into amorphous SiO₂, at its (000-1) face, is 1.60 eV (60%) under the median of 2 laboratories' measurements, which span 1.1 eV. This stack's HSE06 barrier for electrons from GaN into amorphous SiO₂, at its (0001) face, is 0.31 eV (11%) over one laboratory's measurement. This stack's HSE06 barrier for electrons from GaN into amorphous SiO₂, at its (000-1) face, is 1.10 eV (52%) over one laboratory's measurement. A 4×4 k-mesh moved r²SCAN's formation energies of seven defects by up to 0.03 eV (about 1%) in a stack on Si that is 12 Å wide, and a Si vacancy's by 0.18 eV (about 5%) in one of 11 Å. The search for forms had one round unless the method says two, and it can miss a lower one, above all in a glass. After one round, a harder search put some charge over 0.1 eV lower in r²SCAN in 18 of 70 random defects, by 0.55 eV on average (19% of those formation energies) and up to 1.3. After two, a third round did so in 8 of 50 others, by 0.47 eV on average (23% of those formation energies) and up to 1.0. A state with fewer than two unpaired electrons had our DFT code's light search for lower electronic states, and its standard one lowered none of 180 such states. In 139 defects, VASP's r²SCAN levels on the same structures differed by 0.02 eV on average (0.8% of the first layer's HSE06 gap). In 73 cases drawn at random, a wider search from another seed found a passivated form over 0.1 eV lower in r²SCAN for 21, by up to 3.44 eV (74% of its binding energy). In 69 cases, VASP's r²SCAN binding energy on the same structures differed by 0.03 eV on average (0.5%).", "notes": ["Bare: In HSE06 these atoms have left their sites in the clean stack, by up to 2.9 Å: in charge −2, O243. The energies and levels of such a charge include that rearrangement.", "Bare: The defect may have further levels in its own layer's wider gap, since a charge whose orbital lies in the bands of GaN can't be kept on it here.", "Bare: At a level outside the gap of GaN, one of the two charges would in time give its carrier to those bands. It stays at the defect here, since this thin cell's gap is wider or its own atoms hold it.", "With the passivant: In HSE06 these atoms have left their sites in the clean stack, by up to 2.4 Å: in charge −1, O243. The energies and levels of such a charge include that rearrangement.", "With the passivant: The defect may have further levels in its own layer's wider gap, since a charge whose orbital lies in the bands of GaN can't be kept on it here."], "conventions": "Edges, levels and orbitals count from each functional's own valence edge of GaN, where that layer comes nearest to the bare defect. A built-in field makes that edge vary with depth, which moves any energy that changes the charge. A binding energy is what it takes to remove the passivant, and a reaction energy is negative where passivation gives energy off. An energy at an edge or at mid-gap has the Fermi level there in GaN, and each defect in its lowest held charge. Atoms keep their numbers in the clean stack, added ones follow those, and z runs across the layers. Each near atom is at its periodic image nearest the defect, so a bond may cross the cell's edge. An IAO charge is an atom's charge in our DFT code's intrinsic atomic orbitals.", "band_edges_eV": {"HSE06": {"GaN": {"valence": 0.0, "conduction": 3.21}, "amorphous SiO₂": {"valence": -1.04, "conduction": 6.43}}, "HISS": {"GaN": {"valence": 0.0, "conduction": 4.06}, "amorphous SiO₂": {"valence": -1.33, "conduction": 7.21}}, "TASK": {"GaN": {"valence": 0.0, "conduction": 3.11}, "amorphous SiO₂": {"valence": -0.92, "conduction": 7.58}}, "r²SCAN": {"GaN": {"valence": 0.0, "conduction": 2.36}, "amorphous SiO₂": {"valence": -0.76, "conduction": 5.6}}, "G₀W₀ from HSE06, in the bulk crystal, on HSE06's scale, with no like correction to the defect's levels": {"known_error": "G₀W₀'s edges aren't shown to be better than the hybrids'. It has no vertex terms or vibrations, its gap of Si is 1.41 eV, or 26% over the 1.12 measured at room temperature, and a start from r²SCAN made seven crystals' gaps 6 to 15% narrower.", "GaN": {"valence": -0.8, "conduction": 3.11}}}, "binding_energy_eV": {"against a free Cl atom": {"with both in charge +1": {"HSE06": 4.5, "HISS": 4.61, "r²SCAN": 4.63}, "with both in charge 0": {"HSE06": 2.95, "HISS": 3.05, "r²SCAN": 3.24}, "with both in charge −1": {"HSE06": 3.79, "HISS": 3.93, "r²SCAN": 3.9}, "at the valence edge": {"HSE06": 2.48, "HISS": 2.1, "r²SCAN": 3.26}, "at mid-gap": {"HSE06": 4.08, "HISS": 4.13, "r²SCAN": 4.43}, "at the conduction edge": {"HSE06": 3.64, "HISS": 3.93, "r²SCAN": 3.61}}}, "reaction_energy_at_mid-gap_eV": {"exchanging atoms with Cl₂ molecules": {"HSE06": -2.78, "HISS": -2.92, "r²SCAN": -3.13}, "from HCl, giving off 1/2 H₂": {"HSE06": -1.8, "HISS": -1.9, "r²SCAN": -2.16}}, "effect on the gap of GaN": {"bare, it has a deep level in the gap; with the passivant, it has a deep level in the gap": ["HSE06", "HISS", "TASK", "r²SCAN"]}, "lowest_held_charges_as_the_Fermi_level_rises_through_that_gap": {"bare": {"HSE06": ["+2", "0"], "HISS": ["+2", "0", "−1"], "TASK": ["+2", "0", "−1"], "r²SCAN": ["+2", "0"]}, "passivated": {"HSE06": ["+1", "−1"], "HISS": ["+1", "−1"], "TASK": ["+1", "−1"], "r²SCAN": ["+1", "−1"]}}, "charge_transition_levels_eV": {"bare": {"+2/+1, which are never the lowest together in HSE06": {"HSE06": 2.02, "HISS": 2.51, "TASK": 1.56, "r²SCAN": 1.37}, "+2/0": {"HSE06": 1.76, "HISS": 2.23, "TASK": 1.3, "r²SCAN": 1.18}, "+1/0, which are never the lowest together in HSE06": {"HSE06": 1.5, "HISS": 1.96, "TASK": 1.03, "r²SCAN": 0.98}, "0/−1": {"HSE06": 3.36, "HISS": 3.87, "TASK": 2.76, "r²SCAN": 2.66}, "−1/−2": {"HSE06": 3.87, "HISS": 4.37, "TASK": 3.6, "r²SCAN": 3.31}}, "passivated": {"+1/0, which are never the lowest together in HSE06": {"HSE06": 3.05, "HISS": 3.51, "TASK": 2.62, "r²SCAN": 2.37}, "+1/−1": {"HSE06": 2.78, "HISS": 3.25, "TASK": 2.4, "r²SCAN": 2.18}, "0/−1, which are never the lowest together in HSE06": {"HSE06": 2.52, "HISS": 2.99, "TASK": 2.18, "r²SCAN": 1.99}}}, "agreement_of_the_functionals": {"spread_of_the_binding_energy_at_mid-gap": "0.35 eV, or 9% of HSE06's binding energy", "all_give_the_reaction_with_the_elements_one_sign": true}, "bare_at_mid-gap_in_HSE06": [{"charge": "+2", "net_spin_moment_mu_B": 0, "atoms": [{"atom": "Si185", "bonds_angstrom": {"O238": 1.542, "O228": 1.568, "O243": 1.57}, "bond_angles_degrees": [117.0, 119.6, 121.8], "iao_charge": 1.84, "iao_charge_in_the_clean_stack": 1.78}, {"atom": "Ga150", "bonds_angstrom": {"N134": 1.866, "N135": 1.879, "N129": 1.894}, "bond_angles_degrees": [114.9, 119.3, 120.8], "iao_charge": 0.94, "iao_charge_in_the_clean_stack": 0.95}, {"atom": "Ga136", "bonds_angstrom": {"N122": 1.868, "N121": 1.886, "N129": 1.892}, "bond_angles_degrees": [116.6, 117.2, 122.1], "iao_charge": 0.96, "iao_charge_in_the_clean_stack": 0.96}], "distances_across_the_defect_angstrom": {"Ga150–Ga136": 3.26, "Si185–Ga150": 3.88, "Si185–Ga136": 4.38}, "largest_move_of_a_host_atom_angstrom": {"within 5 Å": 0.76, "beyond": 0.15}, "localised_orbitals": [{"eV": 2.89, "spin": "both", "filling": 0.0, "share_on_the_near_atoms": 0.46, "largest_shares": {"Ga150": 0.09, "Ga136": 0.09, "N129": 0.05, "N135": 0.04}}, {"eV": 3.55, "spin": "both", "filling": 0.0, "share_on_the_near_atoms": 0.48, "largest_shares": {"Ga136": 0.11, "Ga150": 0.1, "Ga144": 0.06, "N129": 0.05}}, {"eV": 3.75, "spin": "both", "filling": 0.0, "share_on_the_near_atoms": 0.54, "largest_shares": {"Ga150": 0.16, "Ga136": 0.15, "Ga144": 0.1, "N129": 0.04}}], "included_correction_for_periodic_images_eV": 0.52}], "passivated_in_HSE06": [{"charge": "+1", "net_spin_moment_mu_B": 0, "atoms": [{"atom": "Cl267", "bonds_angstrom": {"Si185": 2.2, "Ga136": 2.41}, "bond_angles_degrees": [111.2], "iao_charge": -0.14}], "new_bonds_angstrom": {"Ga136–Cl267": 2.41, "Si185–Cl267": 2.2}, "largest_move_of_a_host_atom_angstrom": {"within 5 Å": 0.58, "beyond": 0.36}, "included_correction_for_periodic_images_eV": 0.11, "near_atoms_angstrom": {"Cl267": [0.86, 1.16, 0.01], "O243": [-1.85, 0.18, 0.96], "Si185": [-1.15, 1.61, 0.77], "Ga150": [-0.95, -0.23, -2.38], "O154": [2.61, -1.23, -0.17], "N135": [0.4, -1.54, -2.53], "Ga142": [2.21, -0.98, -1.92], "O238": [-1.79, 2.55, -0.31], "O228": [-0.61, 2.33, 2.07], "N129": [-0.55, 1.58, -2.76], "Ga136": [1.2, 2.11, -2.18], "O235": [0.08, -1.09, 3.08], "Si204": [-3.3, -0.58, 0.6], "O241": [-2.96, -1.98, -0.15], "N121": [2.61, 0.86, -2.56], "O223": [2.57, -1.37, 2.48], "N134": [-2.73, -0.69, -2.75]}}, {"charge": "0", "net_spin_moment_mu_B": 1, "atoms": [{"atom": "Cl267", "bonds_angstrom": {"Si185": 2.142, "Ga150": 2.384}, "bond_angles_degrees": [98.9], "iao_charge": -0.1}, {"atom": "Ga136", "bonds_angstrom": {"N122": 1.984, "N129": 2.007, "N121": 2.023}, "bond_angles_degrees": [105.1, 105.8, 110.6], "iao_charge": 0.57, "iao_charge_in_the_clean_stack": 0.96}], "new_bonds_angstrom": {"Ga150–Cl267": 2.38, "Si185–Cl267": 2.14}, "largest_move_of_a_host_atom_angstrom": {"within 5 Å": 0.68, "beyond": 0.4}, "hirshfeld_spins": {"Ga136": 0.53, "N122": 0.08}, "hyperfine_couplings_MHz": [{"atom": "Ga136", "isotope": "Ga-69", "isotropic": 3321.0, "principal_values": [3223.0, 3225.3, 3514.5]}, {"atom": "N122", "isotope": "N-14", "isotropic": 42.8, "principal_values": [38.7, 38.9, 50.8]}, {"atom": "N121", "isotope": "N-14", "isotropic": 40.9, "principal_values": [37.8, 37.9, 47.0]}, {"atom": "N129", "isotope": "N-14", "isotropic": 27.4, "principal_values": [24.6, 24.7, 32.8]}], "localised_orbitals": [{"eV": 2.22, "spin": "up", "filling": 1.0, "share_on_the_near_atoms": 0.73, "largest_shares": {"Ga136": 0.5, "N122": 0.09, "N121": 0.08}}], "included_correction_for_periodic_images_eV": 0.0}, {"charge": "−1", "net_spin_moment_mu_B": 0, "atoms": [{"atom": "Cl267", "bonds_angstrom": {"Si185": 2.189, "Ga150": 2.364}, "bond_angles_degrees": [92.2], "iao_charge": -0.1}, {"atom": "Ga139", "bonds_angstrom": {"O243": 1.791, "N127": 1.941, "N132": 1.958, "N134": 1.978}, "bond_angles_degrees": [100.9, 106.2, 110.1, 112.4, 112.6, 114.7], "iao_charge": 0.94, "iao_charge_in_the_clean_stack": 0.95}, {"atom": "O261", "bonds_angstrom": {"Si204": 1.621, "Ga144": 1.785}, "bond_angles_degrees": [127.4], "iao_charge": -0.89, "iao_charge_in_the_clean_stack": -0.89}, {"atom": "Si185", "bonds_angstrom": {"O238": 1.596, "O228": 1.611, "Cl267": 2.189, "Ga136": 2.442}, "bond_angles_degrees": [101.4, 101.5, 101.8, 104.8, 109.0, 135.0], "iao_charge": 1.24, "iao_charge_in_the_clean_stack": 1.78}, {"atom": "O243", "bonds_angstrom": {"Si204": 1.621, "Ga139": 1.791}, "bond_angles_degrees": [115.4], "iao_charge": -0.88, "iao_charge_in_the_clean_stack": -0.9}], "new_bonds_angstrom": {"Ga136–Si185": 2.44, "Ga139–O243": 1.79, "Ga144–O261": 1.79, "Ga150–Cl267": 2.36, "Si185–Cl267": 2.19}, "broken_bonds_angstrom": {"Ga139–O261": 3.2, "Si185–O243": 4.04}, "largest_move_of_a_host_atom_angstrom": {"within 5 Å": 2.36, "beyond": 2.4}, "localised_orbitals": [{"eV": 0.64, "spin": "both", "filling": 1.0, "share_on_the_near_atoms": 0.75, "largest_shares": {"Si185": 0.23, "Ga136": 0.18, "N129": 0.1, "O238": 0.09}}], "included_correction_for_periodic_images_eV": 0.1}], "higher_forms_with_the_passivant": {"charge +1": {"r²SCAN": [{"eV_higher": 0.09, "net_spin_moment_mu_B": 0, "new_bonds_angstrom": {"Ga150–Cl267": 2.44, "Si185–Cl267": 2.16}}]}, "charge 0": {"r²SCAN": [{"eV_higher": 0.07, "net_spin_moment_mu_B": 1, "new_bonds_angstrom": {"Ga136–Cl267": 2.38, "Si185–Cl267": 2.25}}, {"eV_higher": 1.32, "net_spin_moment_mu_B": 1, "new_bonds_angstrom": {"Ga139–O243": 1.8, "Ga144–O261": 1.79, "Ga150–Cl267": 2.47, "Si185–Cl267": 2.09}, "broken_bonds_angstrom": {"Ga139–O261": 3.17, "Si185–O243": 3.76}}]}, "charge −1": {"r²SCAN": [{"eV_higher": 0.91, "net_spin_moment_mu_B": 0, "new_bonds_angstrom": {"Ga150–Cl267": 2.37, "Si185–Cl267": 2.15}}]}}, "charges_tried_and_not_held_with_the_passivant": {"r²SCAN": {"−3": "an electron lay in the stack's own empty states, wholly or in part"}}, "run_times": ["r²SCAN relaxation in our DFT code, 34 runs (265 to 266 atoms): 59 to 663 s each on 16 vCPUs (AMD EPYC, Intel Xeon).", "search of the defect's forms with the learned potential PET-MAD, 4 runs (265 to 266 atoms): 173 to 344 s each on 16 vCPUs (AMD EPYC, Intel Xeon).", "r²SCAN single point with a search for lower states in our DFT code, 6 runs (265 to 266 atoms): 203 to 490 s each on 16 vCPUs (AMD EPYC, Intel Xeon).", "r²SCAN rough single points on the proposed forms in our DFT code, 8 runs (265 to 266 atoms): 100 to 367 s each on 16 vCPUs (AMD EPYC, AMD EPYC 9755, Intel Xeon Platinum 8259CL).", "relaxations with a learned potential, and not DFT, 16 runs (265 to 266 atoms): 4 to 16 s each on one shared H100.", "HSE06 relaxation in our DFT code, 2 runs (265 to 266 atoms): 371 to 668 s each on 16 vCPUs (AMD EPYC, Intel Xeon).", "HSE06 single point with a search for lower states in our DFT code, 3 runs (265 to 266 atoms): 36 to 57 s each on one H200.", "HSE06 relaxation in our DFT code, 6 runs (265 atoms): 15 to 31 s each on one H200.", "HSE06 single point with a search for lower states in our DFT code, 3 runs (265 atoms): 1,011 to 2,597 s each on 32 vCPUs (Intel Xeon).", "HISS single point with a search for lower states in our DFT code, 6 runs (265 to 266 atoms): 51 to 100 s each on one H200.", "TASK single point with a search for lower states in our DFT code, 6 runs (265 to 266 atoms): 142 to 506 s each on 16 vCPUs (AMD EPYC, Intel Xeon).", "r²SCAN relaxation in our DFT code, 17 runs (266 atoms): 12 to 31 s each on one H100.", "r²SCAN single point with a search for lower states in our DFT code, 3 runs (266 atoms): 13 to 17 s each on one H100.", "HSE06 relaxation in our DFT code, 4 runs (266 atoms): 19 to 31 s each on one H100.", "HSE06 single point with a search for lower states in our DFT code, 3 runs (266 atoms): 41 to 45 s each on one H100.", "HISS single point with a search for lower states in our DFT code, 3 runs (266 atoms): 56 to 72 s each on one H100.", "TASK single point with a search for lower states in our DFT code, 3 runs (266 atoms): 13 to 16 s each on one H100."]}